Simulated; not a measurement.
{"formula": "SrCuNi2F8", "space_group": "Cmmm", "property": "altermagnetism and spin splitting", "method": {"name": "r²SCAN+U (U = 3 eV on Cu and 2.4 eV on Ni)", "program": "dft", "known_error": "Its classing of a given order agreed with a second analysis for all 137 antiferromagnets in our tests, so it is as sure as the calculated order and structure."}, "notes": ["The remaining notes are on the crystal's structure and ground state.", "In our tests on five chlorides and bromides, the gap in r²SCAN with a U was up to 1.5 eV too narrow. We have tested no fluoride, whose gap may be several eV too narrow.", "r²SCAN+U can choose the wrong magnetic order, or give one to a crystal that really has none.", "Where Cu is beyond divalent, the gap and the moments can be false: r²SCAN with a U gave both to LaCuO₃, whose films are paramagnetic metals (Wang et al., arXiv:2504.07369, 2025)."], "structure": {"cell": {"a": 6.753, "b": 7.184, "c": 6.496}, "sites": [["Sr", "2a", 0, 0, 0], ["Cu", "2d", 0, 0, 0.5], ["Ni", "4l", 0, 0.5, 0.2666], ["F", "4i", 0, 0.3326, 0], ["F", "4j", 0, 0.316, 0.5], ["F", "8o", 0.2047, 0, 0.2907]], "relaxed_in": "r²SCAN+U (U = 3 eV on Cu and 2.4 eV on Ni)", "starting_structure": "a calculated one from the Alexandria database"}, "values": {"is_altermagnet": false, "largest_spin_moment_within_a_sphere_μB": 1.75}, "ground_state": {"method": "r²SCAN+U", "program": "dft", "energy_above_hull_meV_per_atom": 94, "magnetic_order": "antiferromagnetic"}, "notes_on_the_results": {"notes": ["In the calculated order, spins are parallel out to 3.03 Å, and opposed in all of the Ni–Ni pairs at 3.46 Å and in all of the Cu–Ni pairs at 3.70 Å. The real crystal's pattern can be another.", "It isn't an altermagnet, since a translation takes one spin's atoms to the other's, which makes the two spins' bands the same at every k-point. None of the orders that were searched is one."]}}